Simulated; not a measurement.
{"formula": "Zr4AsN3", "space_group": "P6_3/mmc", "property": "plasma frequency and Fermi velocity", "method": {"name": "r²SCAN", "program": "The DFT code and BoltzTraP2 26.3.1", "known_error": "In our tests on 28 metals, its plasma frequencies missed the measured ones by 13% in the median and were mostly too high, most of all in the magnets Fe and FeSn, at 1.7 and 2.6 times the measured."}, "notes": ["BoltzTraP2 interpolated the bands from 588 irreducible k-points. The sums over the Fermi surface are at 300 K, without spin–orbit coupling. The plasma frequency is Drude's, unscreened. All electrons are taken to have one mean free path λ, which isn't calculated. Correlations that make electrons heavier are left out."], "structure": {"cell": {"a": 3.332, "c": 23.056}, "sites": [["Zr", "4e", 0, 0, 0.1664], ["Zr", "4f", "1/3", "2/3", 0.0583], ["As", "2c", "1/3", "2/3", 0.25], ["N", "2a", 0, 0, 0], ["N", "4f", "1/3", "2/3", 0.6114]], "relaxed_in": "r²SCAN", "starting_structure": "a calculated one from the Open Quantum Materials Database"}, "values": {"plasma_frequency_eV": 2.95, "rms_fermi_velocity_1e5_m_per_s": 4.96, "resistivity_times_mean_free_path_1e-16_ohm_m2": 29.8, "lowest_plasma_frequency_eV": 2.88, "highest_plasma_frequency_eV": 2.99, "resistivity_times_mean_free_path_along_best_axis_1e-16_ohm_m2": 28.3, "resistivity_times_mean_free_path_along_worst_axis_1e-16_ohm_m2": 33.5}, "ground_state": {"method": "r²SCAN", "program": "dft", "energy_above_hull_meV_per_atom": 96, "magnetic_order": "none"}, "notes_on_the_results": {"notes": ["The plasma frequency is 2.99 eV in the ab plane and 2.88 along c, with a root mean square of 2.95. On their own k-mesh, these sums have 0.19 states per eV and atom at the Fermi level.", "The resistivity times λ is 28.3 × 10⁻¹⁶ Ω m² in the ab plane and 33.5 along c, with a harmonic mean of 29.8."]}, "run_times": {"this_property": ["r²SCAN single point with band energies, 7 runs (16 atoms, 288 k-points): from 5 s (bands at 48 k-points) to 63 s (bands at 320 k-points) on 16 vCPUs, summing to 3.5 min.", "BoltzTraP2, band interpolation and Boltzmann transport, 4 runs (16 atoms): from 4 s (11 bands, 88 irreducible k-points) to 7 s (12 bands, 588 irreducible k-points) on 4 vCPUs (Intel Xeon), summing to 21 s.", "Together these used 57 vCPU-minutes."]}}